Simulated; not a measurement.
{"formula": "TlGeF5", "space_group": "C2/c", "property": "effective masses", "method": {"name": "r²SCAN without spin–orbit coupling or phonons, as the bare bands' conductivity masses, averaged over each edge's carriers at 300 K", "program": "The DFT code and BoltzTraP2 26.3.1", "known_error": "We have no test on bands as narrow as its holes', whose masses depend strongly on the functional, and whose real carriers often hop as small polarons, while in our tests the electrons' masses of 12 semiconductors were 8% off HSE06's."}, "notes": ["A carrier's mass is the harmonic mean over directions.", "The distance to the next band is the least at one k-point, among the states within 0.1 eV of the edge.", "Spin–orbit coupling on its heavy atoms can change the masses markedly.", "Coordinates of k are in the reciprocal axes of the conventional cell.", "The remaining notes are on the crystal's structure and ground state.", "Without spin–orbit coupling, the gap in r²SCAN of a halide of Tl or Pb is typically about 10% too narrow.", "With spin–orbit coupling a gap in r²SCAN is usually too narrow, so it needn't be nearer the real one than the gap without."], "structure": {"cell": {"a": 7.711, "b": 7.693, "c": 7.398, "beta": 92.88}, "sites": [["Tl", "4e", 0, 0.4747, 0.25], ["Ge", "4a", 0, 0, 0], ["F", "4e", 0, 0.0655, 0.25], ["F", "8f", 0.0573, 0.2159, 0.5574], ["F", "8f", 0.2225, 0.0548, 0.9967]], "relaxed_in": "r²SCAN", "starting_structure": "a calculated one from the Alexandria database"}, "values": {"electron_mass_mₑ": 0.64, "electron_masses_by_direction_mₑ": {"along [10−1]": 0.62, "along b": 0.62, "at 2° from [101]": 0.69}, "electron_density_of_states_mass_mₑ": 1.0, "effective_density_of_conduction_states_at_300_K_per_cm3": 2.5e+19, "conduction_bottom_at": "zone-boundary point k = (0.5, 0.5, 0)", "distance_to_the_next_conduction_band_eV": 0.8, "hole_mass_mₑ": 4.0, "hole_masses_by_direction_mₑ": {"at 2° from c": 1.5, "at 2° from the normal to the bc plane": 17, "along b": 30}, "hole_density_of_states_mass_mₑ": 8.7, "effective_density_of_valence_states_at_300_K_per_cm3": 6.4e+20, "valence_top_at": "near k = (0.61, 0, 0.02)", "distance_to_the_next_valence_band_eV": 0.27}, "ground_state": {"method": "r²SCAN", "program": "dft", "energy_above_hull_meV_per_atom": 0, "magnetic_order": "none"}, "run_times": {"this_property": ["r²SCAN single point with band energies, 5 runs (14 atoms, 45 k-points): from 6 s (bands at 260 k-points) to 20 s (bands at 320 k-points) on 16 vCPUs, summing to 65 s.", "r²SCAN single point with band energies (14 atoms, 45 k-points, bands at 1 k-point): 11 s on 4 vCPUs (AMD EPYC).", "BoltzTraP2, band interpolation and Boltzmann transport (14 atoms, 3 bands, 596 irreducible k-points): 6 s on 4 vCPUs (Intel Xeon).", "Together these used 18 vCPU-minutes."]}}